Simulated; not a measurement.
{"formula": "UAl2", "space_group": "Fd-3m", "property": "Raman spectrum", "method": {"name": "harmonic modes at Γ, from force constants by displacements in r²SCAN", "program": "The DFT code, with our own scripts for the modes and their symmetries", "known_error": "In our tests on 8 metals, half of 23 measured Raman lines were met within 2.1%, but three were 13 to 15% off."}, "notes": ["The lines' areas aren't calculated.", "Scattering by magnons is left out.", "The k-points can move a metal's low modes far: in our tests a denser mesh raised one by half in one metal, and made a large imaginary one real in another.", "The vibrations are calculated without spin–orbit coupling, which can shift them with such heavy atoms.", "The remaining notes are on the crystal's structure and ground state.", "A partly filled 5f shell has several states in r²SCAN, and a calculation can end in one that is up to 0.1 eV per atom above the lowest, with another gap and another ranking of the magnetic orders. In our tests, r²SCAN's volumes for metals with moments on uranium ran from 4% too small to 7% too large.", "DFT can miss strong correlation in the 5f bands of uranium, so the real states at the Fermi level may be quite different.", "r²SCAN can give a metal moments that are too large, or that the real one lacks, and can choose the wrong order."], "caution": "Some of these results are doubtful; see the notes after them.", "values": {"lines_allowed_by_symmetry": 1, "strongest_line_cm-1": 59, "strongest_line_percent_of_area": null, "strongest_line_efficiency_1e-9_per_cm_per_sr": null, "total_efficiency_1e-9_per_cm_per_sr": null, "lines": [{"frequency_cm-1": 59, "symmetry": "T2g", "kinetic_energy_and_motion": "U 100%"}], "optical_modes_by_where_symmetry_allows_them": {"Raman": "T2g", "infrared": "2T1u", "neither Raman nor infrared": "A2u + Eu + T2u"}}, "structure": {"origin_choice": 2, "cell": {"a": 7.791}, "sites": [["U", "8a", 0.125, 0.125, 0.125], ["Al", "16d", 0.5, 0.5, 0.5]], "relaxed_in": "r²SCAN", "starting_structure": "a calculated one from the Materials Project"}, "ground_state": {"method": "r²SCAN", "program": "dft", "energy_above_hull_meV_per_atom": 0, "magnetic_order": "antiferromagnetic"}, "notes_on_the_results": {"notes": ["In r²SCAN the crystal has no gap, so any laser would be in resonance.", "Its harmonic spectrum, by frozen waves, isn't settled, since shifts of the atoms by about 0.003 Å changed the energy or the moments by more than harmonic forces allow. So its stability isn't known, and the same may have spoilt the numbers here.", "The remaining notes are on the crystal's structure and ground state.", "The ground state's moments on uranium are the spins alone, without the orbital moments that spin–orbit coupling brings. The real moments on uranium, and their order, may be quite different, and in many such metals they vanish.", "Spin–orbit coupling takes the ground state's density of states at the Fermi level from 0.87 to 1.51 per eV per atom. So large a change may come from a sharp peak, and is then unreliable."]}, "run_times": {"this_property": ["r²SCAN finite-difference Γ-point phonons with their ground state (6 atoms, 9×9×9 k-mesh, spin-polarised): 2.4 min on 16 vCPUs (Intel Xeon)."]}}